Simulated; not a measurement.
{"formula": "TlRhCl6", "space_group": "C2", "property": "electric field gradients and quadrupole couplings", "method": {"name": "r²SCAN+rVV10", "program": "dft", "known_error": "In our tests on 74 crystals, 83 quadrupole couplings of various elements lay typically 10% from the measured ones, and within 25% four times in five, though small ones can be far off."}, "notes": ["The gradients are for atoms at rest. Vzz is the tensor's principal value of largest size. A coupling is the size of eQVzz/h, for the isotope's tabulated quadrupole moment Q (Stone, IAEA, INDC(NDS)-0833, 2021). A site's number counts its element's sites in the structure's order.", "Spin–orbit coupling is left out, which can move the gradients at and beside Tl. In our tests it moved some heavy elements' by next to nothing, and Bi's in Bi₂Se₃ by over half.", "We haven't compared a gradient at Tl with measurement, so the known error doesn't cover it.", "The remaining notes are on the crystal's structure and ground state.", "In our tests on compounds of Rh, Ir, Pd, Pt or Au with oxygen or a halogen, the gap in r²SCAN+rVV10 was typically 30 to 50% narrower than HSE06's, which may itself be too wide."], "values": {"sites": {"Tl": {"Vzz_1e21_V_per_m2": 9.88, "asymmetry": 0.27}, "Rh": {"Vzz_1e21_V_per_m2": -0.66, "asymmetry": 0.22}, "Cl1": {"Vzz_1e21_V_per_m2": -18.6, "asymmetry": 0.63, "Vzz_axis": "at 90° to its shortest bond (to Rh)", "isotope": "35Cl", "quadrupole_coupling_size_MHz": 36.8, "highest_NQR_line_MHz": 19.6}, "Cl2": {"Vzz_1e21_V_per_m2": -18.9, "asymmetry": 0.63, "Vzz_axis": "at 90° to its shortest bond (to Rh)", "isotope": "35Cl", "quadrupole_coupling_size_MHz": 37.3, "highest_NQR_line_MHz": 19.9}, "Cl3": {"Vzz_1e21_V_per_m2": -18.3, "asymmetry": 0.69, "Vzz_axis": "at 90° to its shortest bond (to Rh)", "isotope": "35Cl", "quadrupole_coupling_size_MHz": 36.1, "highest_NQR_line_MHz": 19.4}}}, "structure": {"cell": {"a": 6.378, "b": 10.988, "c": 6.069, "beta": 110.1}, "sites": [["Tl", "2a", 0, 0, 0], ["Rh", "2a", 0, 0.3334, 0], ["Cl", "4c", 0.2253, 0.1839, 0.2424], ["Cl", "4c", 0.2234, 0.3322, 0.7659], ["Cl", "4c", 0.2259, 0.4834, 0.2403]], "relaxed_in": "r²SCAN+rVV10", "starting_structure": "a guess, made by putting other elements into another crystal's structure, and relaxing or resizing it with learned potentials"}, "ground_state": {"method": "r²SCAN+rVV10", "program": "dft", "energy_above_hull_meV_per_atom": 0, "magnetic_order": "none"}, "notes_on_the_results": {"notes": ["By Löwdin's projections, Cl1's p orbital along the axis of Vzz holds 1.96 electrons, and the two across it 1.67 each on average; Cl2's p orbital along the axis of Vzz holds 1.96 electrons, and the two across it 1.66 each on average; Cl3's p orbital along the axis of Vzz holds 1.96 electrons, and the two across it 1.67 each on average. These counts move charge from anions to cations, so they compare only between sites with like neighbours, and to about 0.03 electron. In our tests such counts followed large changes of a gradient, but not always those of about 10%."]}, "run_times": {"this_property": ["r²SCAN+rVV10 single point with electric field gradients (8 atoms, 192 k-points): 31 s on 4 vCPUs (Intel Xeon).", "r²SCAN+rVV10 single point (8 atoms, 192 k-points): 37 s on 4 vCPUs (Intel Xeon).", "Together these used 4.5 vCPU-minutes."]}}